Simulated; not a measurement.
{"formula": "Sr5P8", "space_group": "C2/m", "property": "point defect", "of": {"defect": "S on P's site", "site": ["P", "4i", 0.2891, 0, 0.7391]}, "method": {"name": "HSE06 supercell at one k-point, with the atoms held where r²SCAN+rVV10 left them after a search in PBEsol, and corrected for its size", "program": "VASP 6.6.1, with our DFT code for the band gap and the permittivities, and pydefect 0.10.1 for the correction"}, "notes": ["Charges from +1 to −1 were calculated, in a supercell of 52 atoms whose images lie 11.4 Å apart. There, at one mean-value k-point, away from Γ, VASP relaxed 13 defect structures with PBEsol, and then, with r²SCAN+rVV10, the best at each charge that the defect held. A relaxation stops, often at its first step in the second functional, once it is predicted to gain under 4 meV more in the first or 8 meV in the second, and that gain is counted. One that runs out of steps may have up to 50 meV left. The size correction (after Kumagai and Oba) uses a static permittivity of 14 to 23 by axis. Of three sites it is on the one that is lowest at a charge of +1, by 0.06 and 2.69 eV in PBEsol. Its other charges were started only there, and on another site its levels may differ.", "Only the nearest neighbours are listed, so longer bonds may be left out.", "The remaining notes are on the crystal's structure and ground state.", "The gap in r²SCAN+rVV10 is typically 20 to 30% too narrow, by our tests."], "structure": {"cell": {"a": 7.219, "b": 12.406, "c": 7.826, "beta": 108.19}, "sites": [["Sr", "2a", 0, 0, 0], ["Sr", "4g", 0, 0.3234, 0], ["Sr", "4h", 0, 0.1651, 0.5], ["P", "4i", 0.2891, 0, 0.7391], ["P", "4i", 0.4481, 0, 0.3393], ["P", "8j", 0.2245, 0.3527, 0.7352]], "relaxed_in": "r²SCAN+rVV10", "starting_structure": "a calculated one, made by putting other elements into a structure from the Materials Project or the Crystallography Open Database and relaxing it with the learned potential PET-OMat"}, "values": {"host_band_gap_eV": 1.87, "stable_charges": [1, -1], "further_charges_may_be_stable": true, "transition_levels": [{"charges": "+1/-1", "above_valence_band_eV": 1.23, "below_conduction_band_eV": 0.64}]}, "ground_state": {"method": "r²SCAN+rVV10", "program": "our DFT code", "energy_above_hull_meV_per_atom": 5, "magnetic_order": "none"}, "notes_on_the_results": {"notes": ["VASP then ran HSE06 on four of the defect's structures and on the perfect cell, with the atoms held. Those are the states that were stable in r²SCAN or might become so, and the hybrid hasn't tested any other charge. The valence-band top is the perfect cell's highest level, moved by r²SCAN's step from its k-point to the true top, and the gap of 1.9 eV is HSE06's by our DFT code.", "As the Fermi level rises through the gap, the defect's charge goes from +1 to −1. (+1/−1) lies 1.23 eV above the valence-band top and 0.64 eV below the conduction-band bottom. It takes more than one electron at once, but there the charge 0 lies 0.09 eV higher, so near that a negative U isn't shown.", "Counting from the valence-band top, the study from r²SCAN+rVV10's energies, in the same gap, has (+1/0) at 1.08 eV; (0/−1) at 1.24 eV. That study's energy at a charge of 0 isn't plain r²SCAN's, whose self-interaction tends to spread a carrier. The trapped electron's energy is taken from its orbital, as calculated in the same structure without that carrier. Not all of that study's levels are settled.", "At a charge of +1, it has 1 P at 2.19 Å, where P had 1 P at 2.17 Å. At a charge of −1, it has 5 Sr at 2.91 to 2.95 Å, where P had 1 P at 2.17 Å and 4 Sr at 3.06 to 3.10 Å (of which 1 P is now 4.07 Å away), and lies 0.5 Å off the site, and one P atom has moved 1.4 Å away from the defect's site.", "With self-interaction taken out, the study in r²SCAN traps an electron 0.79 eV from the conduction-band bottom, at a charge of 0. Methods can differ by half an eV or more on such a carrier, even on one structure."], "on_the_method": {"known_error": "Twenty donors' levels were 0.13 eV from measured ones on average, but the eight deeper than 0.1 eV were 0.3 off and the worst 1.2."}}, "run_times": {"this_property": ["Our DFT code, r²SCAN single point, 2 runs (13 atoms): 5 s (30 k-points) and 23 s (120 k-points) on 4 vCPUs (AMD EPYC).", "Our DFT code, r²SCAN single point with band energies, 2 runs (13 atoms, 30 k-points): 6 s (bands at 46 k-points) and 10 s (bands at 78 k-points) on 16 vCPUs (AMD EPYC).", "Our DFT code, r²SCAN single point with band energies, 2 runs (13 atoms, 30 k-points): 13 s (bands at 10 k-points) and 14 s (bands at 30 k-points) on 4 vCPUs (AMD EPYC).", "Our DFT code, HSE06 single point with band energies (13 atoms, 48 k-points, bands at 6 k-points): 2.8 min on 16 vCPUs (AMD EPYC).", "Our DFT code, r²SCAN single point with band energies (13 atoms, 63 k-points, bands at 4 k-points): 12 s on 4 vCPUs (Intel Xeon).", "Our DFT code, r²SCAN DFPT Γ-point phonons, permittivity and Born charges with their ground state (13 atoms, 84 k-points, further k-points of its own for the field's response): 74 s on 16 vCPUs (AMD EPYC).", "pydefect, finite-size charge corrections, 25 runs: 2 to 4 s each on 4 vCPUs, summing to 64 s.", "Its runs, timed or not, include those on the perfect crystal, and the semilocal search for the defect's structures."]}}